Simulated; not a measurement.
{"formula": "ScCoSn", "space_group": "Cmcm", "property": "relaxed structure and formation energy", "method": {"name": "r²SCAN", "program": "dft", "known_error": "On magnetic metals in our tests, it missed measured formation enthalpies by 0.08 eV per atom and volumes by 2% on average. Its competing phases and elements may have used any of our builds. Put on one zero, their energies agreed within 0.13 meV per atom in nine of ten, but about one magnetic run in fifty ended in another state."}, "notes": ["A learned potential took the relaxation's first steps, and DFT finished it. No distortion of lower symmetry was looked for, except any that an order of spins or orbitals brings, so the crystal may be unstable against one.", "The values with spin–orbit coupling rest on a further run, with no atom moved and the spins started along c. All the others leave it out.", "The hull is built from a list of measured and predicted phases of these elements, in the same method. Most of those were relaxed by a learned potential and then loosely by DFT, which in a few left the potential's cell as it was.", "In our tests the cohesive energies of 22 transition metals missed by 0.4 eV per atom on average, and a compound carries its elements' errors in proportion.", "The states at the Fermi level are averaged over about 0.1 eV.", "The formation energy is relative to hcp Sc (ferromagnetic in r²SCAN, unlike the real metal; the moments lower that metal by about 40 meV per Sc atom), ferromagnetic fcc Co (lower in r²SCAN than its usual form) and grey Sn.", "r²SCAN puts the magnetic metals Cr, Fe and Co too low in energy beside many of their compounds, so one that has been made can seem unstable, most of all where that element is among its competing phases. In our tests, the formation energies of CoSb, Co₂P, Zr₂Co, HfCo₂, FeGe, FeSi and Cr₃Si lay about 0.1 to 0.2 eV per atom above measured ones, but those of Pt's alloys with Cr or Fe (CrPt₃, FePt, FePt₃ and Fe₃Pt) lay about as far below. r²SCAN puts grey tin, the reference for Sn, about 0.1 eV per atom too far below white tin, the metal (against the real difference in Mehl et al., arXiv:2010.07168). So a metal's formation energy can be about 0.1 eV too high for each Sn atom, as our fit to measured intermetallics also finds, with a wide scatter. That changes its energy above the hull only where elemental Sn is a competing phase.", "r²SCAN can give a metal moments that are too large, or that the real one lacks, and can choose the wrong order."], "values": {"formation_energy_eV_per_atom": -0.418, "energy_above_hull_meV_per_atom": 57, "cohesive_energy_eV_per_atom": 4.42, "band_gap_eV": 0.0, "states_at_fermi_level_per_eV_per_atom": 0.58, "unenhanced_sommerfeld_coefficient_mJ_per_K2_per_mol_of_atoms": 1.37, "density_g_per_cm3": 6.88, "volume_Å3_per_atom": 17.9, "magnetic_order": "antiferromagnetic", "kind_of_order_is_decided_in_this_method": true, "net_moment_μB_per_formula_unit": 0.0, "formation_energy_with_spin_orbit_eV_per_atom": -0.417, "band_gap_with_spin_orbit_eV": 0.0, "states_at_fermi_level_with_spin_orbit_per_eV_per_atom": 0.58, "dimensions_of_bonding": 3, "is_polar": false, "nearest_neighbours_Å": {"Co–Sn": 2.6, "Sc–Co": 2.69}, "neighbours": {"Sc": "4 Co (2 at 2.69 and 2 at 2.73 Å), 7 Sn (4 at 3.04, 1 at 3.18 and 2 at 3.38 Å) and 2 Sc at 3.32 Å", "Co": "4 Sn (2 at 2.60 and 2 at 2.69 Å), 4 Sc (2 at 2.69 and 2 at 2.73 Å) and 4 Co at 3.04 Å [distorted cuboctahedron]", "Sn": "4 Co (2 at 2.60 and 2 at 2.69 Å) and 7 Sc (4 at 3.04, 1 at 3.18 and 2 at 3.38 Å)"}, "shortest_distances_of_other_pairs_Å": {"Sn–Sn": 3.49}, "lowest_mixture_of_other_formulas": [{"formula": "ScCo2Sn", "space_group": "Fm-3m", "share_of_atoms": 0.667, "formation_energy_eV_per_atom": -0.364, "structure_is_from": "the Materials Project"}, {"formula": "ScSn", "space_group": "I4_1/amd", "share_of_atoms": 0.333, "formation_energy_eV_per_atom": -0.695, "structure_is_by_analogy": true}], "energy_above_that_mixture_meV_per_atom": 57}, "structure": {"cell": {"a": 4.263, "b": 11.609, "c": 4.339}, "sites": [["Sc", "4c", 0, 0.108, 0.25], ["Co", "4c", 0, 0.7543, 0.25], ["Sn", "4c", 0, 0.3822, 0.25]], "relaxed_in": "r²SCAN", "before_relaxation": {"source": "a calculated one from the Alexandria database", "space_group": "Cmcm", "cell": {"a": 4.238, "b": 11.609, "c": 4.347}, "sites": [["Sc", "4c", 0, 0.1072, 0.25], ["Co", "4c", 0, 0.7546, 0.25], ["Sn", "4c", 0, 0.3849, 0.25]]}}, "notes_on_the_results": {"notes": ["Another structure of this formula, one from the Materials Project in space group Pnma, lies 35 meV per atom below the crystal. That structure has a formation energy of −0.452 eV per atom and 18.5 Å³ per atom, and is listed with 12 atoms in its primitive cell. On its own mesh of k-points, that structure's gap is zero in r²SCAN. The Materials Project or the COD lists a sample in that space group."]}, "run_times": {"relaxation_and_ground_state": ["The learned potential PET-OMat, first guess at the structure, which DFT may not use (6 atoms): 11 s on 4 vCPUs (Intel Xeon).", "r²SCAN single point, 8 runs (6 atoms): from 6 s (400 k-points, light settings) to 43 s (864 k-points, spin-polarised) on 4 vCPUs (Intel Xeon), summing to 2.5 min.", "r²SCAN single point, 8 runs (12 atoms, spin-polarised): from 5 s (200 k-points, light settings) to 29 s (432 k-points) on 16 vCPUs, summing to 2.2 min.", "r²SCAN relaxation, 4 runs (spin-polarised): from 9 s (6 atoms, 420 k-points, 6 steps) to 38 s (12 atoms, 6×6×6 k-mesh, 5 steps) on 16 vCPUs, summing to 1.7 min.", "r²SCAN single point with band energies (12 atoms, 432 k-points, bands at 207 k-points, spin-polarised): 31 s on 16 vCPUs (Intel Xeon).", "r²SCAN single point with density of states (12 atoms, 96 k-points, 768-point k-mesh for the density of states, spin-polarised): 28 s on 16 vCPUs (Intel Xeon).", "r²SCAN+SOC single point with density of states (12 atoms, 96 k-points, 768-point k-mesh for the density of states): 87 s on 16 vCPUs (Intel Xeon).", "Together these used 1.9 vCPU-hours."]}}